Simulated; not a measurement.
{"formula": "Ti2IrPd", "space_group": "Fm-3m", "property": "plasma frequency and Fermi velocity", "method": {"name": "r²SCAN", "program": "The DFT code and BoltzTraP2 26.3.1", "known_error": "In our tests on 28 metals, its plasma frequencies missed the measured ones by 13% in the median and were mostly too high, most of all in the magnets Fe and FeSn, at 1.7 and 2.6 times the measured."}, "notes": ["BoltzTraP2 interpolated the bands from 120 irreducible k-points. The sums over the Fermi surface are at 300 K, without spin–orbit coupling. The plasma frequency is Drude's, unscreened. All electrons are taken to have one mean free path λ, which isn't calculated. Correlations that make electrons heavier are left out."], "structure": {"cell": {"a": 6.248}, "sites": [["Ti", "8c", 0.25, 0.25, 0.25], ["Ir", "4a", 0, 0, 0], ["Pd", "4b", 0.5, 0.5, 0.5]], "relaxed_in": "r²SCAN", "starting_structure": "a calculated one from the Alexandria database"}, "values": {"plasma_frequency_eV": 4.73, "rms_fermi_velocity_1e5_m_per_s": 3.89, "resistivity_times_mean_free_path_1e-16_ohm_m2": 8.84}, "ground_state": {"method": "r²SCAN", "program": "dft", "energy_above_hull_meV_per_atom": 58, "magnetic_order": "none"}, "notes_on_the_results": {"notes": ["On their own k-mesh, these sums have 0.86 states per eV and atom at the Fermi level."]}, "run_times": {"this_property": ["r²SCAN single point with band energies, 3 runs (4 atoms, 9×9×9 k-mesh): from 6 s (bands at 56 k-points) to 12 s (bands at 320 k-points) on 4 vCPUs (Intel Xeon), summing to 25 s.", "BoltzTraP2, band interpolation and Boltzmann transport, 2 runs (4 atoms, 5 bands): 7 s (56 irreducible k-points) and 7 s (120 irreducible k-points) on 4 vCPUs (AMD EPYC).", "Together these used 2.6 vCPU-minutes."]}}